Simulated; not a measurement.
{"formula": "CsGdZnTe3", "space_group": "Cmcm", "property": "relaxed structure and ground state", "method": {"name": "PBE0", "program": "dft", "in_general": "The crystal is relaxed with density functional theory in a plane-wave PAW code, using PBE0, a hybrid functional with a quarter of exact exchange, with spin. DFT starts from a learned potential's guess (PET-MAD or PET-OMat) where that lies near the starting structure, and from the starting structure too where the guess goes far. A few collinear magnetic orders are tried wherever a moment survives, and the relaxation keeps the starting symmetry unless such an order lowers it. All this is at 0 K, for perfectly ordered crystals, without zero-point energy, spin–orbit coupling, a Hubbard U or long-range dispersion forces. Here r²SCAN relaxes each crystal first and searches its magnetic orders. PBE0 then relaxes it again on a coarser k-mesh, and its energy is corrected to the usual mesh by the change that r²SCAN shows between the two. In HSE06, where we tested it, that leaves an error of about 2 meV per atom in an insulator, and up to 20 in a metal. Where both functionals give a crystal no moments and a gap of over 0.15 eV, and r²SCAN shows that the coarser mesh displaces its structure, that is corrected in the same way."}, "caution": "Some of these results are doubtful; see the notes after them.", "values": {"volume_Å3_per_atom": 37.78, "density_g_per_cm3": 5.41, "formation_energy_eV_per_atom": -1.306, "band_gap_eV": 2.87, "magnetic_order": "antiferromagnetic", "net_spin_moment_μB_per_formula_unit": 0.0, "largest_atomic_spin_moment_μB": 7.04}, "structure": {"cell": {"a": 4.466, "b": 17.157, "c": 11.831}, "sites": [["Cs", "4c", 0, 0.2541, 0.25], ["Gd", "4a", 0, 0, 0], ["Zn", "4c", 0, 0.5362, 0.25], ["Te", "4c", 0, 0.9406, 0.25], ["Te", "8f", 0, 0.3805, 0.5619]], "relaxed_in": "PBE0", "starting_structure": "a measured one from the Crystallography Open Database", "before_relaxation": {"space_group": "Cmcm", "cell": {"a": 4.416, "b": 16.715, "c": 11.699}, "sites": [["Cs", "4c", 0, 0.2562, 0.25], ["Gd", "4a", 0, 0, 0], ["Zn", "4c", 0, 0.54, 0.25], ["Te", "4c", 0, 0.9411, 0.25], ["Te", "8f", 0, 0.3762, 0.5584]]}}, "measured": ["Measured at 153 K: a = 4.416 Å, b = 16.715 Å and c = 11.699 Å (Yao et al., Inorganic Chemistry, 2004; COD 4312032). The relaxed volume is 5.0% larger. In the measured cell, the relaxed fractional coordinates put every atom within 0.09 Å of its measured place."], "notes_on_the_results": {"notes": ["Relaxed CsGdZnTe₃: space group Cmcm, 12 atoms in the primitive cell, 37.78 Å³ per atom, 5.41 g/cm³", "Neighbours: Cs has 8 Te (2 at 3.90, 4 at 3.91 and 2 at 4.28 Å). Gd has 6 Te (4 at 3.12 and 2 at 3.13 Å) [GdTe₆ octahedron]. Zn has 4 Te (2 at 2.65 and 2 at 2.77 Å) [ZnTe₄ tetrahedron, angles 107 to 115°]. Te1 has 2 Zn at 2.77 Å (107° apart), 2 Gd at 3.13 Å and 2 Cs at 3.90 Å. Te2 has 1 Zn at 2.65 Å, 2 Gd at 3.12 Å and 3 Cs (2 at 3.91 and 1 at 4.28 Å). The shortest Gd–Zn distance is 3.76 Å.", "Formation energy: −1.306 eV per atom, from bcc Cs (space group Im-3m), ferromagnetic hcp Gd (space group P6_3/mmc), hcp Zn (space group P6_3/mmc) and trigonal Te (space group P3_121).", "Magnetism: antiferromagnetic, with no net moment. Spins are opposed in all of the Gd–Gd pairs at 4.47 Å and in all at 5.92 Å. The spins form alternating (112) layers, 3.5 Å apart. The pairs that Te bridges at over 140° are Gd–Te–Gd at 5.92 Å (142°), all opposed. The moments within atomic spheres, whose radii are about 0.4 of each atom's shortest bond and so grow with it, are Gd ±7.04 μB. r²SCAN searched the magnetic orders from nine collinear starts, and its best with opposed spins was then relaxed in PBE0, as were parallel spins. In PBE0 it lies 1.4 meV per Gd below them. In r²SCAN itself, the best order with opposed spins lies 2.1 meV per Gd below parallel spins.", "r²SCAN had relaxed the crystal to 37.40 Å³ per atom.", "Band gap (PBE0): 2.87 eV on the run's own k-mesh. The search for edges between its points didn't find this state of the orbitals again, so the gap may be smaller."], "on_the_method": {"caveats": ["The search for edges between its points didn't find this state of the orbitals again, so the gap may be smaller."]}}, "run_times": {"this_calculation": ["r²SCAN single point, 13 runs (spin-polarised): from 15 s (12 atoms, 16 k-points) to 78 s (24 atoms, 12 k-points, light settings) on 4 vCPUs, summing to 8.8 min.", "r²SCAN single point, 4 runs (spin-polarised): from 7 s (24 atoms, 12 k-points, light settings) to 2.2 min (24 atoms, 48 k-points) on 16 vCPUs, summing to 2.7 min.", "r²SCAN relaxation, 4 runs (spin-polarised): from 14 s (12 atoms, 120 k-points, 2 steps) to 44 s (24 atoms, 72 k-points, 2 steps) on 16 vCPUs, summing to 1.8 min.", "PBE0 single point (24 atoms, 8 k-points, spin-polarised): 72 s on 32 vCPUs (Intel Xeon).", "PBE0 single point (12 atoms, 16 k-points, spin-polarised): 75 s on 16 vCPUs (Intel Xeon).", "PBEsol+U single point, 2 runs (spin-polarised): 23 s (24 atoms, 4 k-points) and 27 s (12 atoms, 10 k-points) on 4 vCPUs (Intel Xeon).", "PBE0 single point (24 atoms, 8 k-points, spin-polarised): 9.2 min on 32 vCPUs (AMD EPYC).", "PBE0 single point (12 atoms, 16 k-points, spin-polarised): 3.4 min on 16 vCPUs (AMD EPYC).", "PBE0 relaxation (24 atoms, 8 k-points, spin-polarised, 4 steps): 2.1 min on 32 vCPUs (AMD EPYC).", "PBE0 relaxation (12 atoms, 16 k-points, spin-polarised, 4 steps): 3.8 min on 16 vCPUs (Intel Xeon).", "r²SCAN single point with band energies, 2 runs (24 atoms, 48 k-points, spin-polarised): 48 s (bands at 34 k-points) and 57 s (bands at 54 k-points) on 16 vCPUs (AMD EPYC).", "PBE0 single point with band energies (24 atoms, 8 k-points, bands at 2 k-points, spin-polarised): 77 s on 32 vCPUs (AMD EPYC).", "Together these used 12 vCPU-hours."]}}